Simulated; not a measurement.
{"formula": "Ag3SnF8", "space_group": "C222", "property": "electric field gradients and quadrupole couplings", "method": {"name": "r²SCAN", "program": "dft", "known_error": "In our tests on 74 crystals, none a known magnet or with a U, 83 quadrupole couplings lay typically 10% from the measured ones, but small ones can be far off, and in four salts with nearly degenerate d orbitals Fe's Mössbauer splittings were mostly 1.6 to 3 times too large."}, "notes": ["The gradients are for atoms at rest. Vzz is the tensor's principal value of largest size. A site's number counts its element's sites in the structure's order.", "Spin–orbit coupling is left out, which can move the gradients at and beside Sn. In our tests it moved some heavy elements' by next to nothing, and Bi's in Bi₂Se₃ by over half.", "The gradients are those of the magnetic state, whose order, uneven filling of the orbitals or slight distortion can give a site a gradient or an asymmetry that the structure's symmetry forbids. Where it makes a site's atoms differ, the largest is given.", "The remaining notes are on the crystal's structure and ground state.", "Without a U, r²SCAN can turn an insulating oxide or halide with moments into a metal.", "r²SCAN can give a metal moments that are too large, or that the real one lacks, and can choose the wrong order."], "caution": "Some of these results are doubtful; see the notes after them.", "values": {"sites": {"Ag1": {"Vzz_1e21_V_per_m2": 2.72, "asymmetry": 0.41, "Vzz_axis": "along b (towards a neighbouring F)"}, "Ag2": {"Vzz_1e21_V_per_m2": 2.76, "asymmetry": 0.36, "Vzz_axis": "at 65° to its shortest bond (to F)"}, "Sn": {"Vzz_1e21_V_per_m2": 4.67, "asymmetry": 0.92}, "F1": {"Vzz_1e21_V_per_m2": -10.8, "asymmetry": 0.05}, "F2": {"Vzz_1e21_V_per_m2": -8.64, "asymmetry": 0.93}, "F3": {"Vzz_1e21_V_per_m2": 9.98, "asymmetry": 0.12}}}, "structure": {"cell": {"a": 5.629, "b": 10.987, "c": 6.924}, "sites": [["Ag", "2a", 0, 0, 0], ["Ag", "4k", 0.25, 0.25, 0.7625], ["Sn", "2d", 0, 0, 0.5], ["F", "4g", 0, 0.193, 0], ["F", "4h", 0, 0.1826, 0.5], ["F", "8l", 0.2402, 0.0126, 0.7056]], "relaxed_in": "r²SCAN", "starting_structure": "a calculated one from the Alexandria database"}, "ground_state": {"method": "r²SCAN", "program": "dft", "energy_above_hull_meV_per_atom": 69, "magnetic_order": "ferromagnetic", "kind_of_order_is_decided_in_this_method": false}, "notes_on_the_results": {"notes": ["By Löwdin's projections, Ag1's d orbitals hold 9.63 electrons, and dxy + dx²−y² − (dxz + dyz)/2 − dz² is +0.33, with z along the axis of Vzz; Ag2's d orbitals hold 9.80 electrons, and dxy + dx²−y² − (dxz + dyz)/2 − dz² is −0.07, with z along the axis of Vzz. These counts move charge from anions to cations, so they compare only between sites with like neighbours, and to about 0.03 electron. A positive imbalance makes Vzz more positive, but uneven p orbitals, which aren't counted, often outweigh it.", "At Sn, F1, F2 and F3, a coarser mesh of k-points may change the gradient by up to a quarter, or by 0.04 × 10²¹ V/m² where it is small.", "Where the asymmetry is near 1, Vzz's sign and axis say little.", "The remaining notes are on the crystal's structure and ground state.", "The magnetic order is undecided, since the lowest states are too close to rank with confidence."]}, "run_times": {"this_property": ["r²SCAN single point with electric field gradients, 2 runs (12 atoms, spin-polarised): 44 s (480 k-points) and 85 s (960 k-points) on 16 vCPUs (AMD EPYC).", "r²SCAN single point (12 atoms, 480 k-points, spin-polarised): 58 s on 16 vCPUs (AMD EPYC).", "Together these used 50 vCPU-minutes."]}}